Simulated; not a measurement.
{"formula": "RbCuCl2F", "space_group": "I4/mcm", "property": "a calculation that gave no result", "of": {"calculation": "magnetocrystalline anisotropy", "settings": {"functional": "r2SCAN", "self-consistent": false}}, "method": {"name": "magnetocrystalline anisotropy, for the crystal as relaxed in r²SCAN+U (U = 3 eV on Cu)", "program": "dft"}, "notes": ["The remaining notes are on the crystal's structure and ground state.", "In our tests on five chlorides and bromides, the gap in r²SCAN with a U was up to 1.5 eV too narrow. We have tested no fluoride, whose gap may be several eV too narrow.", "r²SCAN+U can choose the wrong magnetic order, or give one to a crystal that really has none."], "structure": {"cell": {"a": 7.476, "c": 7.777}, "sites": [["Rb", "4a", 0, 0, 0.25], ["Cu", "4d", 0, 0.5, 0], ["Cl", "8h", 0.2131, 0.7131, 0], ["F", "4b", 0, 0.5, 0.25]], "relaxed_in": "r²SCAN+U (U = 3 eV on Cu)", "starting_structure": "a calculated one, made by putting other elements into a structure from the Materials Project or the Crystallography Open Database and relaxing it with the learned potential PET-OMat"}, "ground_state": {"method": "r²SCAN+U", "program": "dft", "energy_above_hull_meV_per_atom": 34, "magnetic_order": "antiferromagnetic"}, "notes_on_the_results": {"notes": ["The anisotropy is not settled, since the spins' response to spin–orbit coupling could not be solved in second variation. Self-consistent runs, which don't need that response, weren't made."]}, "run_times": {"this_calculation": ["r²SCAN single point with force-theorem magnetic anisotropy, stopped by an error (20 atoms, 3×3×3 k-mesh, spin-polarised): 35 s on 16 vCPUs (Intel Xeon).", "r²SCAN single point (20 atoms, 3×3×3 k-mesh, spin-polarised): 44 s on 4 vCPUs (Intel Xeon).", "pymatgen, Ewald sums of magnetic dipoles: 1 s on 4 vCPUs (AMD EPYC).", "Together these used 12 vCPU-minutes."]}}